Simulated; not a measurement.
{"formula": "MgZrCl6", "space_group": "P-31c", "property": "effective masses", "method": {"name": "r²SCAN+rVV10 without spin–orbit coupling or phonons, as the bare bands' conductivity masses, averaged over each edge's carriers at 300 K", "program": "The DFT code and BoltzTraP2 26.3.1"}, "notes": ["A carrier's mass is the harmonic mean over directions.", "The distance to the next band is the least at one k-point, among the states within 0.1 eV of the edge.", "The remaining notes are on the crystal's structure and ground state.", "The gap of a halide in r²SCAN+rVV10 is typically 25 to 35% too narrow, by our tests."], "caution": "Some of these results are doubtful; see the notes after them.", "values": {"electron_mass_mₑ": 10, "electron_masses_by_direction_mₑ": {"in the ab plane": 8.2, "along c": 21}, "electron_density_of_states_mass_mₑ": 17, "effective_density_of_conduction_states_at_300_K_per_cm3": 1.7e+21, "conduction_bottom_at": "Γ", "distance_to_the_next_conduction_band_eV": 0.0, "hole_mass_mₑ": 2.2, "hole_masses_by_direction_mₑ": {"in the ab plane": 5.0, "along c": 1.1}, "hole_density_of_states_mass_mₑ": 4.8, "effective_density_of_valence_states_at_300_K_per_cm3": 2.6e+20, "valence_top_at": "Γ", "distance_to_the_next_valence_band_eV": 0.04}, "structure": {"cell": {"a": 6.328, "c": 11.719}, "sites": [["Mg", "2a", 0, 0, 0.25], ["Zr", "2c", "1/3", "2/3", 0.25], ["Cl", "12i", 0.0228, 0.3358, 0.1294]], "relaxed_in": "r²SCAN+rVV10", "starting_structure": "a calculated one, made by putting other elements into a structure from the Materials Project or the Crystallography Open Database and relaxing it with the learned potential PET-OMat"}, "ground_state": {"method": "r²SCAN+rVV10", "program": "dft", "energy_above_hull_meV_per_atom": 0, "magnetic_order": "none"}, "notes_on_the_results": {"notes": ["With spin–orbit coupling the conduction bottom is at K, so the electrons' masses may differ from these."], "on_the_method": {"known_error": "We have no test on bands as narrow as its electrons', whose masses depend strongly on the functional, and whose real carriers often hop as small polarons, while in our tests the holes' masses of nine semiconductors were 13% off HSE06's."}}, "run_times": {"this_property": ["r²SCAN+rVV10 single point with band energies, 5 runs (16 atoms, 32 k-points): from 8 s (bands at 28 k-points) to 23 s (bands at 320 k-points) on 16 vCPUs (AMD EPYC), summing to 75 s.", "r²SCAN+rVV10 single point with band energies (16 atoms, 32 k-points, bands at 1 k-point): 8 s on 4 vCPUs (Intel Xeon).", "BoltzTraP2, band interpolation and Boltzmann transport (16 atoms, 16 bands, 285 irreducible k-points): 7 s on 4 vCPUs (AMD EPYC).", "Together these used 21 vCPU-minutes."]}}